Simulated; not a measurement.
{"formula": "BeO", "space_group": "P6_3mc", "property": "the electronic permittivity and Born charges in a chosen functional, on the same structure", "method": {"name": "the electrons' response, starting from the crystal as relaxed in r²SCAN", "program": "our DFT code", "settings": {"functional": "pbesol"}, "run_in": "PBEsol", "as_run": ["Our DFT code calculated the response to a field by perturbation theory in PBEsol, on the structure from r²SCAN."], "by_quantity": ["birefringence: PBEsol, on the structure from r²SCAN, of the electrons alone, at long wavelengths; in size", "electronic permittivity: PBEsol, on the structure from r²SCAN", "refractive index: PBEsol, on the structure from r²SCAN, of the electrons alone, at long wavelengths"], "in_general": "Perturbation theory in the chosen functional, with no U, gives the electrons' response to a uniform field, with local fields and exchange and correlation. The structure and magnetic order stay the ground state's, so a difference between functionals is the electrons' alone. Against about 20 crystals' measurements, the mean permittivity in PBEsol was typically 10% high, in r²SCAN 4% high and in HSE06 2% off, more at narrow gaps. Our DFT code, or in a repeat VASP, gives the permittivity and the Born charges, and our own scripts impose the crystal's symmetry and the charges' sum rule, and take square roots for the indices."}, "notes": ["Our DFT code calculated the response to a field by perturbation theory in PBEsol, on the structure from r²SCAN."], "structure": {"cell": {"a": 2.69, "c": 4.37}, "sites": [["Be", "2b", "1/3", "2/3", 0], ["O", "2b", "1/3", "2/3", 0.3777]], "relaxed_in": "r²SCAN", "starting_structure": "a measured one from the Crystallography Open Database"}, "values": {"electronic_permittivity_in_PBEsol": 3.13, "refractive_index_in_PBEsol": 1.769, "birefringence_in_PBEsol": 0.019}, "notes_on_the_results": {"notes": ["Electronic permittivity ε∞, with the ions held: 3.11 in the plane of a and b and 3.17 along c, with a mean of 3.13. Well below the gap and above the vibrations, the mean gives a refractive index of 1.769, and the birefringence is 0.019, with the higher index for a field along c.", "Born charges in e, as means over directions: Be +1.81, O −1.81."]}, "run_times": {"this_calculation": ["Our DFT code, PBEsol single point (4 atoms, 486 k-points): 1 s on 4 vCPUs (Intel Xeon).", "Our DFT code, PBEsol DFPT permittivity and Born charges with their ground state (4 atoms, 486 k-points): 4 s on 4 vCPUs (Intel Xeon).", "Together these used 20 vCPU-seconds."]}}